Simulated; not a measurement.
{"formula": "PbSn3Te4", "space_group": "Cmmm", "property": "vacancy", "of": {"defect": "Sn vacancy", "charge": 0}, "method": {"name": "r²SCAN+rVV10 supercell, relaxed in a fixed cell", "program": "dft", "known_error": "In 25 pure metals the vacancy's energy was 0.3 eV from the measured one on average and up to 1.1 eV off, and five vacancies other than O's in compounds with a gap were 0.2 to 1.1 eV too low; no alloy or metallic compound was checked, and of magnetic compounds only two oxides, whose O vacancies were 0.3 and 0.9 eV too high."}, "notes": ["Only the neutral defect was calculated, though in a crystal with a gap a charged one may cost less.", "An element's sites are numbered in the order in which the structure lists them.", "The values leave out spin–orbit coupling.", "The remaining notes are on the crystal's structure and ground state.", "Without spin–orbit coupling, the gap in r²SCAN+rVV10 of a compound of Pb, Bi or Po can be far wider than the real one, as it is in PbTe and Bi₂Te₃.", "With spin–orbit coupling a gap in r²SCAN+rVV10 is usually too narrow, so it needn't be nearer the real one than the gap without."], "structure": {"cell": {"a": 9.016, "b": 12.749, "c": 4.507}, "sites": [["Pb", "2a", 0, 0, 0], ["Sn", "2b", 0.5, 0, 0], ["Sn", "4f", 0.25, 0.25, 0.5], ["Te", "4h", 0.2554, 0, 0.5], ["Te", "4i", 0, 0.2526, 0]], "relaxed_in": "r²SCAN+rVV10", "starting_structure": "a calculated one from the Alexandria database"}, "values": {"formation_energy_with_its_atom_put_in_its_element_eV": null, "element_as": null, "change_of_net_moment_muB": null}, "ground_state": {"method": "r²SCAN+rVV10", "program": "dft", "energy_above_hull_meV_per_atom": 5, "magnetic_order": "none"}, "notes_on_the_results": {"notes": ["Its energy isn't settled. The electrons or holes that it frees crowd the bands of so small a supercell, which can make its energy far too high. In a supercell of 64 atoms that repeats every 12.7 Å, the calculation gave −0.14 eV for the vacancy on Sn1, against grey Sn (space group Fd-3m). That is after 1.07 eV was taken off, by an estimate, for electrons or holes that crowd the bands. A lone vacancy's energy in this crystal may be very different, so nothing here counts as a value. A learned potential (PET-OMat) gave DFT its first guess. Seven further starting structures for DFT had a new bond between two of the vacancy's anions. One of those gave the lowest form, though those anions moved apart again."]}, "run_times": {"this_property": ["The learned potential PET-OMat, relaxations of a supercell with a vacancy (63 atoms, 2 defect positions): 31 s on 16 vCPUs (AMD EPYC).", "r²SCAN+rVV10 relaxation in a fixed cell, 10 runs (4 k-points): from 42 s (63 atoms, 4 steps) to 2.2 min (63 atoms, 13 steps) on 16 vCPUs (AMD EPYC), summing to 12 min.", "r²SCAN+rVV10 single point, 24 runs: from 24 s (63 atoms, 4 k-points) to 2.8 min (64 atoms, 3×3×3 k-mesh) on 16 vCPUs, summing to 25 min.", "r²SCAN+rVV10 single point, 2 runs (8 atoms): 9 s (32 k-points) and 15 s (216 k-points) on 4 vCPUs (AMD EPYC).", "Together these used 10 vCPU-hours.", "Its runs, timed or not, include those on the perfect crystal, but not any shared ones behind its element's energy."]}}